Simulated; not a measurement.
{"material": "amorphous Ga₅₃In₂₆Zn₂₁ oxide", "family": "amorphous oxide semiconductors", "design": {"base": "Ga", "second": "Zn", "second_percent": 21, "third": "In", "third_percent": 26, "fourth": null, "fourth_percent": 0}, "nominal_atomic_percent": {"Ga": 22.13, "In": 10.86, "O": 58.25, "Zn": 8.77}, "method": "The learned potential PET-MAD-S 1.6 cooled 6 melts of about 102 atoms (starting temperature 3100 to 3500 K) at 67 to 78 K/ps, with its pressure corrected to DFT's, to 45% of their starting temperature, and then to 300 K in a few ps. r²SCAN+rVV10 then relaxed each glass's atoms and volume at 0 K. Springs kept the hot anions from pairing. So fast a quench leaves more disorder than a real glass has, and the composition may really crystallise or unmix. VASP then calculated the cells in r²SCAN+rVV10 at one k-point, without spin. A cell counts as relaxed if no force is over 0.15 eV/Å. A learned potential proposes how the ions follow a strain or a field, and directions in which it slides are pinned. That can leave one cell's modulus a fifth too high. The moduli are Voigt's averages, an upper bound. Neighbours are counted within 1.32 times the cation's usual distance to its three nearest anions, and their means are over the cations. The mean bond length averages each kind of bond's median. The formation energy is from the elements' crystals and molecules, whose runs had their own cutoff and k-meshes, with no correction. The electrons' responses are plain r²SCAN's. ε∞ is from our DFT code, by perturbation theory on a 3×3×3 mesh, with the cells as VASP had relaxed them. The ions' part of κ is VASP's, with Born charges from a finite field at one k-point. The spectrum is VASP's, of independent electrons on a 3×3×3 mesh, with the empty bands raised by HSE06's shift. Tauc's line is fitted where α is 30,000 to 200,000 per cm, and no gap is given where it ends well below the cells' lowest transitions. The index is at 633 nm, from our DFT code's ε∞, with that spectrum's dispersion.", "check_against_measurements": {"summary": "Against measurements on dense films and bulk glasses of oxides and oxynitrides, this method's mean error, and its root-mean-square error in a change, were: density 1% low and 5% (45 cases); Young's modulus 18% low and 21% (29 cases); index 1% high and 3% (34 cases); dielectric constant κ 3% low and 37% (76 cases); Tauc gap 13% low and 23% (31 cases, and 1 with no value). Over amorphous materials of all sorts, they were 1% high and 2% for 50 bond lengths, and 1% high and 13% for 53 coordination numbers. No formation energy or thermal conductivity was compared. Those cases had ε∞ from VASP's finite field at one k-point, so the index and κ with our DFT code's ε∞ haven't been compared with measurements.", "properties": {"density": {"bar": "met", "least_change_taken_as_resolved": "12%"}, "Young's modulus": {"bar": "missed, with an error in a change of 21% (23% among films), against a bar of 11% and 64% for predicting no change", "least_change_taken_as_resolved": "26%"}, "refractive index": {"bar": "missed, with an error in a change of 4.1% among films, against a bar of 3.5% and 19% for predicting no change", "least_change_taken_as_resolved": "7%"}, "dielectric constant κ": {"bar": "missed, with an error in a change of 37% (45% among films), against a bar of 15% and 90% for predicting no change", "least_change_taken_as_resolved": "57%"}, "mean bond length": {"bar": "missed, with an error in a change of 2.7% among films, against a bar of 2% and 22% for predicting no change", "least_change_taken_as_resolved": "4%"}, "mean coordination number": {"bar": "missed, with an error in a change of 13% (15% among films), against a bar of 10% and 69% for predicting no change", "least_change_taken_as_resolved": "17%"}}}, "density_g_per_cm3": {"mean": 5.769, "standard_error": 0.054, "cells": 6}, "youngs_modulus_gpa": {"mean": 107.578, "standard_error": 2.175, "cells": 6}, "refractive_index": {"mean": 2.026, "standard_error": 0.014, "cells": 4}, "static_dielectric_constant": {"mean": 13.388, "standard_error": 0.676, "cells": 4}, "mean_coordination": {"mean": 4.785, "standard_error": 0.046, "cells": 6}, "mean_bond_length_angstrom": {"mean": 1.991, "standard_error": 0.003, "cells": 6}, "formation_energy_ev_per_atom": {"mean": -1.863, "standard_error": 0.003, "cells": 6}, "reuss_lower_bound_on_youngs_modulus_gpa": 99.925, "neighbours": {"Ga": {"O": {"number": 4.522, "median_distance_angstrom": 1.888}}, "In": {"O": {"number": 5.621, "median_distance_angstrom": 2.153}}, "O": {"Ga": {"number": 1.723, "median_distance_angstrom": 1.888}, "In": {"number": 1.039, "median_distance_angstrom": 2.153}, "Zn": {"number": 0.669, "median_distance_angstrom": 2.004}}, "Zn": {"O": {"number": 4.426, "median_distance_angstrom": 2.004}}}, "notes_on_the_results": {"remarks": ["HSE06's highest filled and lowest empty levels at Γ, which may be a defect's, lie 2.69, 2.76, 2.69, 2.89 eV apart in the cells. It puts the six levels on each side of the gap 1.20 eV further apart, on average, than r²SCAN does.", "No Tauc gap is given, since the fitted line ends below the cells' lowest transitions.", "The cells' own indices are 2.066, 2.017, 2.008, 2.013, and those cells' mean density is 5.788 g/cm³."]}, "run_times": ["r²SCAN response to a field in our DFT code, 4 runs (98 to 103 atoms): 26 to 32 s each on one H100."]}